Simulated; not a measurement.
{"material": "amorphous La₀.₉Zr₀.₁O₁.₁₃N₀.₂₈ on GaN", "family": "amorphous insulators on GaN and silicon carbide", "design": {"channel": "GaN", "host": "La", "guest": "Zr", "share": 0.1, "nitrogen": 0.2}, "what": "one periodic stack of amorphous La₀.₉Zr₀.₁O₁.₁₃N₀.₂₈ and GaN(0001), with two interfaces", "formula": "Ga120La37Zr4H18N133O53", "method": "Quenched from the melt with the learned potential PET-MAD, and partly relaxed in r²SCAN with the channel's inner planes held. The barriers use this stack's line-up, HSE06 edges for the channel, and dielectric-dependent PBE0 edges for the vibrating glass. The channel is two mirrored halves, whose backs are capped with hydrogen and face each other across a gap.", "check_against_measurements": {"summary": "Barriers for holes were compared with 18 photoemission values from three groups, mostly of simple oxides on GaN. A change of insulator within one group's values was 0.63 eV off, against 1.03 eV for predicting no change, but among the metal oxides alone it was hardly better than predicting no change. Barriers for electrons failed the same check (1.6 eV off, no better than no change), and oxynitrides, the interface's own dipole and the other properties are unchecked.", "properties": {"barrier for holes": {"bar": "missed, with an error in a change of 0.63 eV, where 0.5 was allowed and predicting no change gives 1.03", "least_change_taken_as_resolved": "0.65 eV"}}, "failed": {"barrier for electrons": "an error in a change of 1.63 eV, against a bar of 0.50 and 1.60 for predicting no change"}}, "known_limit": "Against 12 measured cases on GaN and SiC, ten of this method's conduction edges were within about 0.8 eV, as often high as low. MgO's was about 3 eV too low, and that of an oxide of Al and Ti 1.5 eV too high. So a change in the barrier for electrons between insulators was no better than predicting none.", "caveats": ["By our own rule, a cell is partly crystallised if its cations' strongest Bragg peak is over half a perfect crystal's. Glassy ones have 0.15 to 0.4 of it, and some lie between.", "The hybrid's gaps of these glasses can miss those of real films by about 2 eV either way. Silica's is 9.9 eV against a measured 8.9 (Afanas'ev and Stesmans, 2000), and MgO's barriers on GaN are 2.3 eV for holes and 0.1 for electrons, against a measured 1.2 and 2.8 (Supardan and colleagues, 2019)."], "against_photoemission": "This very pair wasn't compared. In the check's La₂O₃ on GaN, the barrier for holes is 0.97 eV below one group's measured value. Nitrogen moves the valence edge, and this design may miss by another amount.", "quench_ps": 13.8, "partly_crystallised": false, "strongest_bragg_peak_of_the_cations": 0.356, "barriers_ev": {"electrons": 0.851, "holes": -0.363}, "r2scan_gap_at_one_k_point_ev": 1.692, "largest_force_left_ev_angstrom": 0.226, "structure_from_learned_potential": {"lattice_angstrom": [[9.567, 5.524, 0.0], [-9.567, 5.524, 0.0], [0.0, 0.0, 48.939]], "sites_fractional": [["Ga", 0.9871, 0.4896, 0.5777], ["Ga", 0.1828, 0.8298, 0.5728], ["Ga", 0.0181, 0.0245, 0.5731], ["Ga", 0.1483, 0.3117, 0.575], ["Ga", 0.3278, 0.6766, 0.5743], ["Ga", 0.3375, 0.1623, 0.5713], ["Ga", 0.5063, 0.5015, 0.5756], ["Ga", 0.6725, 0.8372, 0.5733], ["Ga", 0.4802, 0.9733, 0.5735], ["Ga", 0.6607, 0.3244, 0.5746], ["Ga", 0.8456, 0.6805, 0.5725], ["Ga", 0.8355, 0.1609, 0.567], ["N", 0.1517, 0.6511, 0.5598], ["N", 0.3368, 0.9996, 0.5576], ["N", 0.1811, 0.1746, 0.5571], ["N", 0.3272, 0.4973, 0.5661], ["N", 0.504, 0.8255, 0.5588], ["N", 0.5019, 0.3344, 0.5605], ["N", 0.6703, 0.6689, 0.561], ["N", 0.8396, 0.9974, 0.5586], ["N", 0.6597, 0.1522, 0.5627], ["N", 0.8272, 0.4987, 0.5617], ["N", 0.0173, 0.8481, 0.5615], ["N", 0.9971, 0.3324, 0.5597], ["Ga", 0.1641, 0.6641, 0.5203], ["Ga", 0.3333, 0.0001, 0.5189], ["Ga", 0.1683, 0.1675, 0.5187], ["Ga", 0.3324, 0.4995, 0.5221], ["Ga", 0.5006, 0.8324, 0.5197], ["Ga", 0.5002, 0.3339, 0.5205], ["Ga", 0.6668, 0.6666, 0.5207], ["Ga", 0.8338, 0.9978, 0.5189], ["Ga", 0.664, 0.1648, 0.5203], ["Ga", 0.8333, 0.5, 0.5213], ["Ga", 0.0034, 0.8362, 0.5208], ["Ga", 0.0019, 0.336, 0.5198], ["N", 0.0, 0.5, 0.5072], ["N", 0.1667, 0.8333, 0.5072], ["N", 0.0, 0.0, 0.5072], ["N", 0.1667, 0.3333, 0.5072], ["N", 0.3333, 0.6667, 0.5072], ["N", 0.3333, 0.1667, 0.5072], ["N", 0.5, 0.5, 0.5072], ["N", 0.6667, 0.8333, 0.5072], ["N", 0.5, 0.0, 0.5072], ["N", 0.6667, 0.3333, 0.5072], ["N", 0.8333, 0.6667, 0.5072], ["N", 0.8333, 0.1667, 0.5072], ["Ga", 0.0, 0.5, 0.4672], ["Ga", 0.1667, 0.8333, 0.4672], ["Ga", 0.0, 0.0, 0.4672], ["Ga", 0.1667, 0.3333, 0.4672], ["Ga", 0.3333, 0.6667, 0.4672], ["Ga", 0.3333, 0.1667, 0.4672], ["Ga", 0.5, 0.5, 0.4672], ["Ga", 0.6667, 0.8333, 0.4672], ["Ga", 0.5, 0.0, 0.4672], ["Ga", 0.6667, 0.3333, 0.4672], ["Ga", 0.8333, 0.6667, 0.4672], ["Ga", 0.8333, 0.1667, 0.4672], ["N", 0.1667, 0.6667, 0.4541], ["N", 0.3333, 1.0, 0.4541], ["N", 0.1667, 0.1667, 0.4541], ["N", 0.3333, 0.5, 0.4541], ["N", 0.5, 0.8333, 0.4541], ["N", 0.5, 0.3333, 0.4541], ["N", 0.6667, 0.6667, 0.4541], ["N", 0.8333, 1.0, 0.4541], ["N", 0.6667, 0.1667, 0.4541], ["N", 0.8333, 0.5, 0.4541], ["N", 0.0, 0.8333, 0.4541], ["N", 1.0, 0.3333, 0.4541], ["Ga", 0.1667, 0.6667, 0.4141], ["Ga", 0.3333, 1.0, 0.4141], ["Ga", 0.1667, 0.1667, 0.4141], ["Ga", 0.3333, 0.5, 0.4141], ["Ga", 0.5, 0.8333, 0.4141], ["Ga", 0.5, 0.3333, 0.4141], ["Ga", 0.6667, 0.6667, 0.4141], ["Ga", 0.8333, 1.0, 0.4141], ["Ga", 0.6667, 0.1667, 0.4141], ["Ga", 0.8333, 0.5, 0.4141], ["Ga", 0.0, 0.8333, 0.4141], ["Ga", 1.0, 0.3333, 0.4141], ["N", 0.0, 0.5, 0.401], ["N", 0.1667, 0.8333, 0.401], ["N", 0.0, 0.0, 0.401], ["N", 0.1667, 0.3333, 0.401], ["N", 0.3333, 0.6667, 0.401], ["N", 0.3333, 0.1667, 0.401], ["N", 0.5, 0.5, 0.401], ["N", 0.6667, 0.8333, 0.401], ["N", 0.5, 0.0, 0.401], ["N", 0.6667, 0.3333, 0.401], ["N", 0.8333, 0.6667, 0.401], ["N", 0.8333, 0.1667, 0.401], ["Ga", 0.0, 0.5, 0.361], ["Ga", 0.1667, 0.8333, 0.361], ["Ga", 0.0, 0.0, 0.361], ["Ga", 0.1667, 0.3333, 0.361], ["Ga", 0.3333, 0.6667, 0.361], ["Ga", 0.3333, 0.1667, 0.361], ["Ga", 0.5, 0.5, 0.361], ["Ga", 0.6667, 0.8333, 0.361], ["Ga", 0.5, 0.0, 0.361], ["Ga", 0.6667, 0.3333, 0.361], ["Ga", 0.8333, 0.6667, 0.361], ["Ga", 0.8333, 0.1667, 0.361], ["N", 0.1667, 0.6667, 0.348], ["N", 0.3333, 1.0, 0.348], ["N", 0.1667, 0.1667, 0.348], ["N", 0.3333, 0.5, 0.348], ["N", 0.5, 0.8333, 0.348], ["N", 0.5, 0.3333, 0.348], ["N", 0.6667, 0.6667, 0.348], ["N", 0.8333, 1.0, 0.348], ["N", 0.6667, 0.1667, 0.348], ["N", 0.8333, 0.5, 0.348], ["N", 0.0, 0.8333, 0.348], ["N", 1.0, 0.3333, 0.348], ["H", 0.3333, 1.0, 0.3271], ["H", 0.1667, 0.1667, 0.3271], ["H", 0.3333, 0.5, 0.3271], ["H", 0.5, 0.8333, 0.3271], ["H", 0.6667, 0.6667, 0.3271], ["H", 0.6667, 0.1667, 0.3271], ["H", 0.8333, 0.5, 0.3271], ["H", 0.0, 0.8333, 0.3271], ["H", 1.0, 0.3333, 0.3271], ["Ga", 0.0055, 0.5096, 0.9965], ["Ga", 0.1679, 0.8398, 0.9985], ["Ga", 0.0012, 0.998, 0.0098], ["Ga", 0.1657, 0.3261, 0.0002], ["Ga", 0.3322, 0.6547, 0.993], ["Ga", 0.3411, 0.1677, 0.001], ["Ga", 0.5073, 0.5063, 0.0021], ["Ga", 0.6764, 0.8383, 0.9985], ["Ga", 0.4999, 0.9907, 0.9996], ["Ga", 0.6666, 0.3321, 0.0093], ["Ga", 0.8326, 0.664, 1.0], ["Ga", 0.8371, 0.1796, 0.9986], ["N", 0.1736, 0.6724, 0.0108], ["N", 0.3382, 0.9999, 0.0131], ["N", 0.1723, 0.164, 0.0144], ["N", 0.3325, 0.4939, 0.0125], ["N", 0.5013, 0.8238, 0.0109], ["N", 0.502, 0.3361, 0.0152], ["N", 0.6739, 0.6739, 0.0139], ["N", 0.8375, 0.0108, 0.0129], ["N", 0.6651, 0.1625, 0.0135], ["N", 0.8359, 0.4996, 0.0135], ["N", 0.9972, 0.8282, 0.0147], ["N", 0.0049, 0.3407, 0.012], ["Ga", 0.1691, 0.6674, 0.0512], ["Ga", 0.3337, 0.9991, 0.0529], ["Ga", 0.1698, 0.1693, 0.0545], ["Ga", 0.3329, 0.5007, 0.0524], ["Ga", 0.4987, 0.8297, 0.0516], ["Ga", 0.4984, 0.3339, 0.0549], ["Ga", 0.6681, 0.6683, 0.0533], ["Ga", 0.8307, 0.0009, 0.0538], ["Ga", 0.666, 0.1633, 0.0541], ["Ga", 0.8368, 0.5024, 0.0539], ["Ga", 0.0002, 0.8301, 0.0545], ["Ga", 0.0009, 0.3352, 0.0523], ["N", 0.0, 0.5, 0.0661], ["N", 0.1667, 0.8333, 0.0661], ["N", 0.0, 0.0, 0.0661], ["N", 0.1667, 0.3333, 0.0661], ["N", 0.3333, 0.6667, 0.0661], ["N", 0.3333, 0.1667, 0.0661], ["N", 0.5, 0.5, 0.0661], ["N", 0.6667, 0.8333, 0.0661], ["N", 0.5, 0.0, 0.0661], ["N", 0.6667, 0.3333, 0.0661], ["N", 0.8333, 0.6667, 0.0661], ["N", 0.8333, 0.1667, 0.0661], ["Ga", 0.0, 0.5, 0.1061], ["Ga", 0.1667, 0.8333, 0.1061], ["Ga", 0.0, 0.0, 0.1061], ["Ga", 0.1667, 0.3333, 0.1061], ["Ga", 0.3333, 0.6667, 0.1061], ["Ga", 0.3333, 0.1667, 0.1061], ["Ga", 0.5, 0.5, 0.1061], ["Ga", 0.6667, 0.8333, 0.1061], ["Ga", 0.5, 0.0, 0.1061], ["Ga", 0.6667, 0.3333, 0.1061], ["Ga", 0.8333, 0.6667, 0.1061], ["Ga", 0.8333, 0.1667, 0.1061], ["N", 0.1667, 0.6667, 0.1192], ["N", 0.3333, 1.0, 0.1192], ["N", 0.1667, 0.1667, 0.1192], ["N", 0.3333, 0.5, 0.1192], ["N", 0.5, 0.8333, 0.1192], ["N", 0.5, 0.3333, 0.1192], ["N", 0.6667, 0.6667, 0.1192], ["N", 0.8333, 1.0, 0.1192], ["N", 0.6667, 0.1667, 0.1192], ["N", 0.8333, 0.5, 0.1192], ["N", 0.0, 0.8333, 0.1192], ["N", 1.0, 0.3333, 0.1192], ["Ga", 0.1667, 0.6667, 0.1592], ["Ga", 0.3333, 1.0, 0.1592], ["Ga", 0.1667, 0.1667, 0.1592], ["Ga", 0.3333, 0.5, 0.1592], ["Ga", 0.5, 0.8333, 0.1592], ["Ga", 0.5, 0.3333, 0.1592], ["Ga", 0.6667, 0.6667, 0.1592], ["Ga", 0.8333, 1.0, 0.1592], ["Ga", 0.6667, 0.1667, 0.1592], ["Ga", 0.8333, 0.5, 0.1592], ["Ga", 0.0, 0.8333, 0.1592], ["Ga", 1.0, 0.3333, 0.1592], ["N", 0.0, 0.5, 0.1723], ["N", 0.1667, 0.8333, 0.1723], ["N", 0.0, 0.0, 0.1723], ["N", 0.1667, 0.3333, 0.1723], ["N", 0.3333, 0.6667, 0.1723], ["N", 0.3333, 0.1667, 0.1723], ["N", 0.5, 0.5, 0.1723], ["N", 0.6667, 0.8333, 0.1723], ["N", 0.5, 0.0, 0.1723], ["N", 0.6667, 0.3333, 0.1723], ["N", 0.8333, 0.6667, 0.1723], ["N", 0.8333, 0.1667, 0.1723], ["Ga", 0.0, 0.5, 0.2123], ["Ga", 0.1667, 0.8333, 0.2123], ["Ga", 0.0, 0.0, 0.2123], ["Ga", 0.1667, 0.3333, 0.2123], ["Ga", 0.3333, 0.6667, 0.2123], ["Ga", 0.3333, 0.1667, 0.2123], ["Ga", 0.5, 0.5, 0.2123], ["Ga", 0.6667, 0.8333, 0.2123], ["Ga", 0.5, 0.0, 0.2123], ["Ga", 0.6667, 0.3333, 0.2123], ["Ga", 0.8333, 0.6667, 0.2123], ["Ga", 0.8333, 0.1667, 0.2123], ["N", 0.1667, 0.6667, 0.2254], ["N", 0.3333, 1.0, 0.2254], ["N", 0.1667, 0.1667, 0.2254], ["N", 0.3333, 0.5, 0.2254], ["N", 0.5, 0.8333, 0.2254], ["N", 0.5, 0.3333, 0.2254], ["N", 0.6667, 0.6667, 0.2254], ["N", 0.8333, 1.0, 0.2254], ["N", 0.6667, 0.1667, 0.2254], ["N", 0.8333, 0.5, 0.2254], ["N", 0.0, 0.8333, 0.2254], ["N", 1.0, 0.3333, 0.2254], ["H", 0.3333, 1.0, 0.2462], ["H", 0.1667, 0.1667, 0.2462], ["H", 0.3333, 0.5, 0.2462], ["H", 0.5, 0.8333, 0.2462], ["H", 0.6667, 0.6667, 0.2462], ["H", 0.6667, 0.1667, 0.2462], ["H", 0.8333, 0.5, 0.2462], ["H", 0.0, 0.8333, 0.2462], ["H", 1.0, 0.3333, 0.2462], ["O", 0.8229, 0.2165, 0.9617], ["La", 0.2973, 0.2957, 0.6309], ["O", 0.0239, 0.9806, 0.8543], ["N", 0.2273, 0.9118, 0.7998], ["O", 0.3354, 0.3073, 0.8547], ["O", 0.5623, 0.0117, 0.7868], ["O", 0.8375, 0.6558, 0.9623], ["La", 0.778, 0.8194, 0.8672], ["La", 0.6302, 0.8565, 0.8015], ["O", 0.3277, 0.518, 0.6461], ["La", 0.6577, 0.9904, 0.7042], ["La", 0.0062, 0.9134, 0.806], ["La", 0.3729, 0.9707, 0.7594], ["O", 0.5844, 0.4389, 0.9156], ["O", 0.6869, 0.8517, 0.7423], ["N", 0.1777, 0.5801, 0.8016], ["O", 0.3834, 0.0498, 0.8571], ["N", 0.0509, 0.1606, 0.6056], ["O", 0.2586, 0.406, 0.7405], ["O", 0.5918, 0.8219, 0.8996], ["O", 0.7402, 0.8713, 0.9619], ["La", 0.726, 0.6802, 0.708], ["O", 0.9423, 0.1309, 0.9133], ["La", 0.4593, 0.4245, 0.7634], ["N", 0.9891, 0.5255, 0.9585], ["O", 0.2184, 0.1134, 0.9103], ["N", 0.9072, 0.1437, 0.7246], ["La", 0.7001, 0.0266, 0.9325], ["La", 0.9921, 0.6327, 0.7684], ["O", 0.3275, 0.1309, 0.6087], ["La", 0.554, 0.7009, 0.6411], ["N", 0.5994, 0.1496, 0.9072], ["La", 0.751, 0.1928, 0.6368], ["O", 0.3804, 0.2005, 0.9644], ["O", 0.1928, 0.7933, 0.7371], ["O", 0.9501, 0.0697, 0.7834], ["N", 0.1399, 0.8881, 0.9626], ["La", 0.0462, 0.3774, 0.9363], ["La", 0.3424, 0.6755, 0.9132], ["La", 0.6855, 0.2622, 0.7744], ["La", 0.5351, 0.3292, 0.8738], ["N", 0.3293, 0.8247, 0.6007], ["N", 0.9187, 0.3981, 0.7588], ["O", 0.534, 0.0674, 0.6637], ["O", 0.2726, 0.3201, 0.7981], ["O", 0.7799, 0.7783, 0.8205], ["O", 0.136, 0.2602, 0.9637], ["Zr", 0.7043, 0.5587, 0.8163], ["La", 0.1091, 0.2157, 0.8759], ["O", 0.5358, 0.4594, 0.715], ["O", 0.7527, 0.3535, 0.6691], ["La", 0.5559, 0.9908, 0.8662], ["O", 0.5443, 0.5183, 0.9657], ["O", 0.5107, 0.9821, 0.9621], ["O", 0.7021, 0.4886, 0.776], ["La", 0.0295, 0.0179, 0.9416], ["Zr", 0.0314, 0.7153, 0.9397], ["La", 0.3399, 0.4894, 0.6976], ["La", 0.3591, 0.3721, 0.9399], ["O", 0.7512, 0.6956, 0.6604], ["O", 0.6916, 0.8788, 0.6104], ["O", 0.1179, 0.9843, 0.6581], ["O", 0.2191, 0.7984, 0.9149], ["La", 0.8932, 0.3723, 0.7114], ["O", 0.9497, 0.9193, 0.709], ["Zr", 0.8912, 0.9718, 0.7461], ["La", 0.1521, 0.9024, 0.8787], ["O", 0.6675, 0.5684, 0.8583], ["O", 0.6072, 0.3329, 0.8258], ["O", 0.5313, 0.5003, 0.6138], ["N", 0.6162, 0.167, 0.725], ["O", 0.1948, 0.756, 0.6647], ["La", 0.7402, 0.3719, 0.9346], ["O", 0.8769, 0.7253, 0.6093], ["O", 0.5388, 0.7223, 0.6891], ["O", 0.0835, 0.393, 0.6835], ["La", 0.9183, 0.926, 0.6335], ["N", 0.9496, 0.4538, 0.6155], ["La", 0.6919, 0.6802, 0.9335], ["La", 0.0406, 0.1492, 0.6879], ["O", 0.6432, 0.2908, 0.6118], ["O", 0.9078, 0.4435, 0.9017], ["La", 0.0802, 0.3251, 0.7723], ["O", 0.3129, 0.2783, 0.6772], ["La", 0.3709, 0.0326, 0.936], ["La", 0.3587, 0.168, 0.8173], ["O", 0.9342, 0.8202, 0.7631], ["O", 0.436, 0.2032, 0.7715], ["La", 0.9654, 0.4849, 0.8539], ["O", 0.8215, 0.0545, 0.6652], ["N", 0.9377, 0.8022, 0.9121], ["O", 0.7236, 0.9753, 0.8442], ["O", 0.2385, 0.4312, 0.9047], ["La", 0.3231, 0.4991, 0.8292], ["La", 0.1357, 0.5491, 0.645], ["La", 0.3178, 0.9608, 0.6392], ["O", 0.5304, 0.5838, 0.8016], ["La", 0.0863, 0.8089, 0.699], ["O", 0.4376, 0.7789, 0.8336], ["La", 0.5354, 0.2558, 0.6923], ["La", 0.7663, 0.5162, 0.6322], ["N", 0.3184, 0.6011, 0.9554], ["Zr", 0.2524, 0.7604, 0.8211], ["O", 0.0863, 0.3744, 0.8497], ["O", 0.9123, 0.6195, 0.8172], ["O", 0.8992, 0.6008, 0.7124], ["O", 0.1495, 0.7045, 0.8576]]}, "structure_after_r2scan": {"lattice_angstrom": [[9.567, 5.524, 0.0], [-9.567, 5.524, 0.0], [0.0, 0.0, 48.939]], "sites_fractional": [["Ga", 0.9785, 0.4839, 0.577], ["Ga", 0.1805, 0.8309, 0.5728], ["Ga", 0.0074, 0.0196, 0.5726], ["Ga", 0.1452, 0.3186, 0.572], ["Ga", 0.3226, 0.6776, 0.574], ["Ga", 0.3347, 0.1643, 0.5715], ["Ga", 0.4978, 0.4978, 0.5751], ["Ga", 0.6668, 0.8348, 0.5723], ["Ga", 0.4827, 0.9766, 0.5744], ["Ga", 0.6581, 0.3218, 0.5741], ["Ga", 0.8415, 0.6784, 0.5731], ["Ga", 0.8528, 0.1602, 0.574], ["N", 0.1477, 0.6521, 0.5599], ["N", 0.3365, 0.0011, 0.5583], ["N", 0.175, 0.1725, 0.5576], ["N", 0.3241, 0.4992, 0.5646], ["N", 0.4978, 0.8249, 0.5587], ["N", 0.4986, 0.3335, 0.5601], ["N", 0.6655, 0.6655, 0.5611], ["N", 0.8322, 0.9919, 0.5578], ["N", 0.6664, 0.1522, 0.5643], ["N", 0.8227, 0.4986, 0.5614], ["N", 0.0134, 0.8461, 0.562], ["N", 0.9926, 0.3344, 0.5582], ["Ga", 0.1632, 0.6636, 0.5204], ["Ga", 0.3339, 0.0003, 0.5194], ["Ga", 0.1678, 0.1672, 0.519], ["Ga", 0.3321, 0.5002, 0.5218], ["Ga", 0.5002, 0.8327, 0.5197], ["Ga", 0.5002, 0.3339, 0.5205], ["Ga", 0.6665, 0.6665, 0.5209], ["Ga", 0.8329, 0.9992, 0.5192], ["Ga", 0.6669, 0.1637, 0.5219], ["Ga", 0.8324, 0.4998, 0.5213], ["Ga", 0.0027, 0.836, 0.521], ["Ga", 0.999, 0.3345, 0.5195], ["N", 0.0, 0.5, 0.5072], ["N", 0.1667, 0.8333, 0.5072], ["N", 0.0, 0.0, 0.5072], ["N", 0.1667, 0.3333, 0.5072], ["N", 0.3333, 0.6667, 0.5072], ["N", 0.3333, 0.1667, 0.5072], ["N", 0.5, 0.5, 0.5072], ["N", 0.6667, 0.8333, 0.5072], ["N", 0.5, 0.0, 0.5072], ["N", 0.6667, 0.3333, 0.5072], ["N", 0.8333, 0.6667, 0.5072], ["N", 0.8333, 0.1667, 0.5072], ["Ga", 0.0, 0.5, 0.4672], ["Ga", 0.1667, 0.8333, 0.4672], ["Ga", 0.0, 0.0, 0.4672], ["Ga", 0.1667, 0.3333, 0.4672], ["Ga", 0.3333, 0.6667, 0.4672], ["Ga", 0.3333, 0.1667, 0.4672], ["Ga", 0.5, 0.5, 0.4672], ["Ga", 0.6667, 0.8333, 0.4672], ["Ga", 0.5, 0.0, 0.4672], ["Ga", 0.6667, 0.3333, 0.4672], ["Ga", 0.8333, 0.6667, 0.4672], ["Ga", 0.8333, 0.1667, 0.4672], ["N", 0.1667, 0.6667, 0.4541], ["N", 0.3333, 1.0, 0.4541], ["N", 0.1667, 0.1667, 0.4541], ["N", 0.3333, 0.5, 0.4541], ["N", 0.5, 0.8333, 0.4541], ["N", 0.5, 0.3333, 0.4541], ["N", 0.6667, 0.6667, 0.4541], ["N", 0.8333, 1.0, 0.4541], ["N", 0.6667, 0.1667, 0.4541], ["N", 0.8333, 0.5, 0.4541], ["N", 0.0, 0.8333, 0.4541], ["N", 1.0, 0.3333, 0.4541], ["Ga", 0.1667, 0.6667, 0.4141], ["Ga", 0.3333, 1.0, 0.4141], ["Ga", 0.1667, 0.1667, 0.4141], ["Ga", 0.3333, 0.5, 0.4141], ["Ga", 0.5, 0.8333, 0.4141], ["Ga", 0.5, 0.3333, 0.4141], ["Ga", 0.6667, 0.6667, 0.4141], ["Ga", 0.8333, 1.0, 0.4141], ["Ga", 0.6667, 0.1667, 0.4141], ["Ga", 0.8333, 0.5, 0.4141], ["Ga", 0.0, 0.8333, 0.4141], ["Ga", 1.0, 0.3333, 0.4141], ["N", 0.0, 0.5, 0.401], ["N", 0.1667, 0.8333, 0.401], ["N", 0.0, 0.0, 0.401], ["N", 0.1667, 0.3333, 0.401], ["N", 0.3333, 0.6667, 0.401], ["N", 0.3333, 0.1667, 0.401], ["N", 0.5, 0.5, 0.401], ["N", 0.6667, 0.8333, 0.401], ["N", 0.5, 0.0, 0.401], ["N", 0.6667, 0.3333, 0.401], ["N", 0.8333, 0.6667, 0.401], ["N", 0.8333, 0.1667, 0.401], ["Ga", 0.0, 0.5, 0.361], ["Ga", 0.1667, 0.8333, 0.361], ["Ga", 0.0, 0.0, 0.361], ["Ga", 0.1667, 0.3333, 0.361], ["Ga", 0.3333, 0.6667, 0.361], ["Ga", 0.3333, 0.1667, 0.361], ["Ga", 0.5, 0.5, 0.361], ["Ga", 0.6667, 0.8333, 0.361], ["Ga", 0.5, 0.0, 0.361], ["Ga", 0.6667, 0.3333, 0.361], ["Ga", 0.8333, 0.6667, 0.361], ["Ga", 0.8333, 0.1667, 0.361], ["N", 0.1667, 0.6667, 0.348], ["N", 0.3333, 1.0, 0.348], ["N", 0.1667, 0.1667, 0.348], ["N", 0.3333, 0.5, 0.348], ["N", 0.5, 0.8333, 0.348], ["N", 0.5, 0.3333, 0.348], ["N", 0.6667, 0.6667, 0.348], ["N", 0.8333, 1.0, 0.348], ["N", 0.6667, 0.1667, 0.348], ["N", 0.8333, 0.5, 0.348], ["N", 0.0, 0.8333, 0.348], ["N", 1.0, 0.3333, 0.348], ["H", 0.3333, 1.0, 0.3271], ["H", 0.1667, 0.1667, 0.3271], ["H", 0.3333, 0.5, 0.3271], ["H", 0.5, 0.8333, 0.3271], ["H", 0.6667, 0.6667, 0.3271], ["H", 0.6667, 0.1667, 0.3271], ["H", 0.8333, 0.5, 0.3271], ["H", 0.0, 0.8333, 0.3271], ["H", 1.0, 0.3333, 0.3271], ["Ga", 0.0074, 0.5133, 0.9956], ["Ga", 0.1646, 0.8409, 0.9978], ["Ga", 0.001, 0.9975, 0.0089], ["Ga", 0.1609, 0.3289, 0.9997], ["Ga", 0.3406, 0.6625, 0.9926], ["Ga", 0.3372, 0.1697, 0.0011], ["Ga", 0.5057, 0.5046, 0.0014], ["Ga", 0.6764, 0.8424, 0.999], ["Ga", 0.497, 0.9943, 0.0002], ["Ga", 0.6668, 0.3335, 0.0085], ["Ga", 0.8301, 0.6642, 0.9996], ["Ga", 0.8357, 0.1815, 0.9987], ["N", 0.1766, 0.676, 0.0104], ["N", 0.3342, 0.0018, 0.0132], ["N", 0.1687, 0.1665, 0.0142], ["N", 0.3317, 0.4951, 0.012], ["N", 0.5035, 0.83, 0.0117], ["N", 0.5015, 0.3357, 0.0152], ["N", 0.6712, 0.6745, 0.0135], ["N", 0.8391, 0.0134, 0.0132], ["N", 0.664, 0.164, 0.0139], ["N", 0.8359, 0.5012, 0.0131], ["N", 0.9942, 0.8272, 0.015], ["N", 0.0022, 0.3433, 0.0124], ["Ga", 0.1696, 0.6681, 0.0506], ["Ga", 0.333, 0.9992, 0.0527], ["Ga", 0.169, 0.1693, 0.0541], ["Ga", 0.3326, 0.5007, 0.0519], ["Ga", 0.4988, 0.8306, 0.0517], ["Ga", 0.4986, 0.3339, 0.0545], ["Ga", 0.6678, 0.6683, 0.0529], ["Ga", 0.8313, 0.0015, 0.0535], ["Ga", 0.6659, 0.1638, 0.0539], ["Ga", 0.837, 0.5026, 0.0534], ["Ga", 0.9998, 0.8301, 0.0543], ["Ga", 0.0005, 0.3358, 0.0521], ["N", 0.0, 0.5, 0.0661], ["N", 0.1667, 0.8333, 0.0661], ["N", 0.0, 0.0, 0.0661], ["N", 0.1667, 0.3333, 0.0661], ["N", 0.3333, 0.6667, 0.0661], ["N", 0.3333, 0.1667, 0.0661], ["N", 0.5, 0.5, 0.0661], ["N", 0.6667, 0.8333, 0.0661], ["N", 0.5, 0.0, 0.0661], ["N", 0.6667, 0.3333, 0.0661], ["N", 0.8333, 0.6667, 0.0661], ["N", 0.8333, 0.1667, 0.0661], ["Ga", 0.0, 0.5, 0.1061], ["Ga", 0.1667, 0.8333, 0.1061], ["Ga", 0.0, 0.0, 0.1061], ["Ga", 0.1667, 0.3333, 0.1061], ["Ga", 0.3333, 0.6667, 0.1061], ["Ga", 0.3333, 0.1667, 0.1061], ["Ga", 0.5, 0.5, 0.1061], ["Ga", 0.6667, 0.8333, 0.1061], ["Ga", 0.5, 0.0, 0.1061], ["Ga", 0.6667, 0.3333, 0.1061], ["Ga", 0.8333, 0.6667, 0.1061], ["Ga", 0.8333, 0.1667, 0.1061], ["N", 0.1667, 0.6667, 0.1192], ["N", 0.3333, 1.0, 0.1192], ["N", 0.1667, 0.1667, 0.1192], ["N", 0.3333, 0.5, 0.1192], ["N", 0.5, 0.8333, 0.1192], ["N", 0.5, 0.3333, 0.1192], ["N", 0.6667, 0.6667, 0.1192], ["N", 0.8333, 1.0, 0.1192], ["N", 0.6667, 0.1667, 0.1192], ["N", 0.8333, 0.5, 0.1192], ["N", 0.0, 0.8333, 0.1192], ["N", 1.0, 0.3333, 0.1192], ["Ga", 0.1667, 0.6667, 0.1592], ["Ga", 0.3333, 1.0, 0.1592], ["Ga", 0.1667, 0.1667, 0.1592], ["Ga", 0.3333, 0.5, 0.1592], ["Ga", 0.5, 0.8333, 0.1592], ["Ga", 0.5, 0.3333, 0.1592], ["Ga", 0.6667, 0.6667, 0.1592], ["Ga", 0.8333, 1.0, 0.1592], ["Ga", 0.6667, 0.1667, 0.1592], ["Ga", 0.8333, 0.5, 0.1592], ["Ga", 0.0, 0.8333, 0.1592], ["Ga", 1.0, 0.3333, 0.1592], ["N", 0.0, 0.5, 0.1723], ["N", 0.1667, 0.8333, 0.1723], ["N", 0.0, 0.0, 0.1723], ["N", 0.1667, 0.3333, 0.1723], ["N", 0.3333, 0.6667, 0.1723], ["N", 0.3333, 0.1667, 0.1723], ["N", 0.5, 0.5, 0.1723], ["N", 0.6667, 0.8333, 0.1723], ["N", 0.5, 0.0, 0.1723], ["N", 0.6667, 0.3333, 0.1723], ["N", 0.8333, 0.6667, 0.1723], ["N", 0.8333, 0.1667, 0.1723], ["Ga", 0.0, 0.5, 0.2123], ["Ga", 0.1667, 0.8333, 0.2123], ["Ga", 0.0, 0.0, 0.2123], ["Ga", 0.1667, 0.3333, 0.2123], ["Ga", 0.3333, 0.6667, 0.2123], ["Ga", 0.3333, 0.1667, 0.2123], ["Ga", 0.5, 0.5, 0.2123], ["Ga", 0.6667, 0.8333, 0.2123], ["Ga", 0.5, 0.0, 0.2123], ["Ga", 0.6667, 0.3333, 0.2123], ["Ga", 0.8333, 0.6667, 0.2123], ["Ga", 0.8333, 0.1667, 0.2123], ["N", 0.1667, 0.6667, 0.2254], ["N", 0.3333, 1.0, 0.2254], ["N", 0.1667, 0.1667, 0.2254], ["N", 0.3333, 0.5, 0.2254], ["N", 0.5, 0.8333, 0.2254], ["N", 0.5, 0.3333, 0.2254], ["N", 0.6667, 0.6667, 0.2254], ["N", 0.8333, 1.0, 0.2254], ["N", 0.6667, 0.1667, 0.2254], ["N", 0.8333, 0.5, 0.2254], ["N", 0.0, 0.8333, 0.2254], ["N", 1.0, 0.3333, 0.2254], ["H", 0.3333, 1.0, 0.2462], ["H", 0.1667, 0.1667, 0.2462], ["H", 0.3333, 0.5, 0.2462], ["H", 0.5, 0.8333, 0.2462], ["H", 0.6667, 0.6667, 0.2462], ["H", 0.6667, 0.1667, 0.2462], ["H", 0.8333, 0.5, 0.2462], ["H", 0.0, 0.8333, 0.2462], ["H", 1.0, 0.3333, 0.2462], ["O", 0.8138, 0.2163, 0.9624], ["La", 0.2399, 0.2739, 0.6317], ["O", 0.0089, 0.9914, 0.852], ["N", 0.2043, 0.9243, 0.7992], ["O", 0.3076, 0.3174, 0.8531], ["O", 0.5251, 0.0158, 0.7886], ["O", 0.8286, 0.6529, 0.9621], ["La", 0.7577, 0.8266, 0.8669], ["La", 0.6167, 0.8753, 0.8018], ["O", 0.2762, 0.5076, 0.6427], ["La", 0.6002, 0.9772, 0.6994], ["La", 0.9766, 0.9111, 0.8036], ["La", 0.3465, 0.9754, 0.7591], ["O", 0.5644, 0.4476, 0.9136], ["O", 0.6552, 0.8465, 0.7364], ["N", 0.1493, 0.6048, 0.805], ["O", 0.3663, 0.0593, 0.8559], ["N", 0.0025, 0.1614, 0.6008], ["O", 0.2287, 0.43, 0.7411], ["O", 0.5775, 0.8292, 0.8996], ["O", 0.7393, 0.8805, 0.9627], ["La", 0.6828, 0.6768, 0.7055], ["O", 0.9183, 0.1292, 0.9122], ["La", 0.4213, 0.4293, 0.7625], ["N", 0.0031, 0.5404, 0.9578], ["O", 0.2046, 0.1262, 0.91], ["N", 0.9222, 0.1631, 0.7281], ["La", 0.6806, 0.0251, 0.9332], ["La", 0.9894, 0.6329, 0.7709], ["O", 0.3058, 0.1364, 0.6084], ["La", 0.4996, 0.6927, 0.6374], ["N", 0.5835, 0.1533, 0.9088], ["La", 0.7437, 0.213, 0.6358], ["O", 0.3559, 0.2008, 0.9645], ["O", 0.1772, 0.7801, 0.7373], ["O", 0.8731, 0.0352, 0.7829], ["N", 0.1263, 0.8914, 0.963], ["La", 0.014, 0.3709, 0.9328], ["La", 0.3293, 0.6795, 0.9136], ["La", 0.6522, 0.2747, 0.7753], ["La", 0.5092, 0.3421, 0.8715], ["N", 0.3252, 0.8234, 0.602], ["N", 0.8872, 0.3959, 0.7601], ["O", 0.4796, 0.0546, 0.6673], ["O", 0.2317, 0.3168, 0.7965], ["O", 0.7534, 0.7835, 0.8196], ["O", 0.1236, 0.2765, 0.9631], ["Zr", 0.67, 0.5651, 0.8145], ["La", 0.0834, 0.222, 0.8737], ["O", 0.4928, 0.4636, 0.714], ["O", 0.7144, 0.3578, 0.6682], ["La", 0.5399, 0.0018, 0.8664], ["O", 0.5448, 0.5009, 0.9657], ["O", 0.4962, 0.9899, 0.963], ["O", 0.6641, 0.4949, 0.7746], ["La", 0.0164, 0.0279, 0.9409], ["Zr", 0.019, 0.7216, 0.9392], ["La", 0.2968, 0.4925, 0.6975], ["La", 0.345, 0.3792, 0.9396], ["O", 0.6986, 0.6865, 0.6576], ["O", 0.6743, 0.8697, 0.6096], ["O", 0.0998, 0.0311, 0.6506], ["O", 0.2088, 0.8076, 0.9146], ["La", 0.8544, 0.3702, 0.7124], ["O", 0.9007, 0.9122, 0.7019], ["Zr", 0.8585, 0.9662, 0.743], ["La", 0.1358, 0.9201, 0.879], ["O", 0.6402, 0.5769, 0.857], ["O", 0.5799, 0.3431, 0.8239], ["O", 0.5033, 0.498, 0.6133], ["N", 0.5918, 0.1728, 0.724], ["O", 0.1301, 0.7658, 0.6632], ["La", 0.7161, 0.3758, 0.9312], ["O", 0.8668, 0.7188, 0.6103], ["O", 0.4863, 0.7246, 0.6848], ["O", 0.0354, 0.3932, 0.6812], ["La", 0.8741, 0.9035, 0.6363], ["N", 0.9254, 0.4311, 0.6141], ["La", 0.6759, 0.6834, 0.9352], ["La", 0.0084, 0.1562, 0.6866], ["O", 0.6177, 0.2901, 0.611], ["O", 0.8861, 0.4558, 0.8996], ["La", 0.0334, 0.3003, 0.7696], ["O", 0.2704, 0.2846, 0.6782], ["La", 0.3556, 0.0372, 0.9361], ["La", 0.3252, 0.1712, 0.8159], ["O", 0.9559, 0.8572, 0.7556], ["O", 0.4017, 0.2075, 0.7696], ["La", 0.9519, 0.5079, 0.85], ["O", 0.7795, 0.0614, 0.6658], ["N", 0.9247, 0.8148, 0.9129], ["O", 0.7104, 0.9895, 0.845], ["O", 0.2167, 0.4339, 0.9052], ["La", 0.2907, 0.5073, 0.8267], ["La", 0.0967, 0.5562, 0.6451], ["La", 0.2841, 0.9611, 0.6388], ["O", 0.5004, 0.5919, 0.8003], ["La", 0.0488, 0.8073, 0.7045], ["O", 0.4214, 0.787, 0.8356], ["La", 0.5002, 0.2556, 0.6929], ["La", 0.717, 0.5107, 0.6319], ["N", 0.3624, 0.6301, 0.9552], ["Zr", 0.2462, 0.791, 0.8226], ["O", 0.0583, 0.3805, 0.8484], ["O", 0.8807, 0.6287, 0.8147], ["O", 0.8617, 0.6003, 0.7112], ["O", 0.1278, 0.7283, 0.8569]]}, "definitions": "The barrier for holes is the channel's valence edge less the insulator's, and that for electrons is the insulator's conduction edge less the channel's. By our own rule, the glass's valence edge passes over one filled level for every 20 anions, which in oxides usually puts it 0.2 to 0.7 eV under the highest, and with nitrogen can put it further. Its conduction edge passes over up to as many empty levels that are spread over fewer than ten atoms.", "run_times": ["r²SCAN and HSE06 on the channel's crystal (4 atoms): 11 s on 16 vCPUs (Intel Xeon).", "melt, quench and vibrations of the glass with PET-MAD, 6 runs (94 atoms): 1,153 to 1,709 s each on 4 vCPUs (AMD EPYC).", "r²SCAN relaxation of the glass in the DFT code, 6 runs (94 atoms): 310 to 923 s each on 16 vCPUs (Intel Xeon).", "levels of the glass in the DFT code, once with HSE06 and twice with dielectric-dependent PBE0, 6 runs (94 atoms): 392 to 579 s each on 16 vCPUs (Intel Xeon).", "melt and quench of the insulator on the channel with PET-MAD, 10 runs (275 atoms): 778 to 1,650 s each on 16 vCPUs (AMD EPYC, Intel Xeon).", "r²SCAN relaxation of the stack in the DFT code, 10 runs (365 atoms): 653 to 1,180 s each on 16 vCPUs (AMD EPYC, Intel Xeon)."]}